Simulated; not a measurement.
{"formula": "Ag2W2O7", "space_group": "P-1", "property": "band gap under pressure", "method": {"name": "r²SCAN, from cells of slightly less and more volume with the shape and atoms relaxed, at 0 K", "program": "dft", "known_error": "In our tests of r²SCAN on nine mostly stiff crystals without moments, the gap's dE/d ln V was on average 1.0 eV from the measured one and its dE/dP 7 meV per GPa, though a soft crystal's error per GPa can be many times that."}, "notes": ["The slopes leave out spin–orbit coupling, which can change them.", "The remaining notes are on the crystal's structure and ground state.", "r²SCAN puts Cu's and Ag's filled d levels too high, so such a compound's gap is typically 0.8 to 1.5 eV too narrow, and can close."], "caution": "Some of these results are doubtful; see the notes after them.", "values": {"gap_slope_with_pressure_meV_per_GPa": null, "gap_slope_with_log_volume_eV": null, "least_direct_gap_slope_with_log_volume_eV": 1.34, "hydrostatic_bulk_modulus_GPa": 55.7}, "structure": {"cell": {"a": 6.014, "b": 7.084, "c": 7.605, "alpha": 72.56, "beta": 85.53, "gamma": 76.52}, "sites": [["Ag", "2i", 0.2215, 0.2131, 0.2452], ["Ag", "2i", 0.2236, 0.835, 0.539], ["W", "2i", 0.2253, 0.7906, 0.046], ["W", "2i", 0.2322, 0.2465, 0.7239], ["O", "2i", 0.0733, 0.7865, 0.2953], ["O", "2i", 0.1075, 0.1426, 0.0018], ["O", "2i", 0.1655, 0.5053, 0.6983], ["O", "2i", 0.277, 0.5361, 0.0684], ["O", "2i", 0.2986, 0.9017, 0.8046], ["O", "2i", 0.3424, 0.2271, 0.5052], ["O", "2i", 0.482, 0.8159, 0.1535]], "relaxed_in": "r²SCAN", "starting_structure": "a calculated one from the Alexandria database"}, "ground_state": {"method": "r²SCAN", "program": "dft", "energy_above_hull_meV_per_atom": 0, "band_gap_eV": 1.81, "band_gap_with_spin_orbit_eV": 1.78, "magnetic_order": "none"}, "notes_on_the_results": {"notes": ["With 2% less and more volume (steps of 0.02 in ln V), and the shape and atoms relaxed, the pressure changes by +1.26 and −0.96 GPa, which is a bulk modulus of 55.7 GPa. Each 1% of volume changes a by 0.12%, b by 0.52% and c by 0.17%, and the angles too.", "The r²SCAN gap changes by −32 meV when squeezed and by +41 meV when stretched. Those make no single slope. The squeezed side alone gives a dE/d ln V of 1.61 eV and the stretched side 2.03, and neither counts as a result.", "The least direct gap changes by −23 meV when squeezed and by +30 meV when stretched, so its dE/d ln V is 1.34 eV and its dE/dP is −24.0 meV per GPa."]}, "run_times": {"this_property": ["r²SCAN relaxation in a fixed cell, 11 runs (22 atoms, 140 k-points): from 23 s (3 steps) to 91 s (6 steps) on 16 vCPUs, summing to 10 min.", "r²SCAN single point with band energies, 3 runs (22 atoms, 36 k-points): from 14 s (bands at 38 k-points) to 28 s (bands at 64 k-points) on 16 vCPUs (Intel Xeon), summing to 59 s.", "Together these used 3.0 vCPU-hours."]}}